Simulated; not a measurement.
{"property": "XPS core-level shifts at a defect", "host": "bulk hexagonal BN", "formula": "BN", "space_group": "P6_3/mmc", "defect": "Al on a site of B next to O on a site of N", "symbol": "Al_B–O_N(+1)", "charge": 1, "series": ["Core-level shifts of Al in bulk hexagonal BN", "Core-level shifts of O in bulk hexagonal BN", "Core-level shifts of the host's atoms around a guest on a site of B next to O on a site of N in bulk hexagonal BN"], "method": "Every value is calculated by DFT, and not measured, in the plane-wave PAW program VASP 6.6.1. The cell has 168 sites, on the measured lattice (Wyckoff, Crystal Structures, volume 1, 1963), with one mean-value k-point, a cutoff of 410 eV and the PAW files Al_GW, B_GW, N and O. The start is the lowest state of this charge in an earlier search of many sites, shapes and spins, in r²SCAN and HSE06. Its relaxation is in the meta-GGA r²SCAN, as a closed shell. That state's bonds, charges and core levels are used to choose at most three atoms, within 5.5 Å of the defect. On that structure, r²SCAN, the screened hybrid HSE06 and the GGA PBEsol give each one's binding energy as the difference of two total energies (ΔSCF), without and with a whole core hole. Its electron leaves the cell, the valence electrons relax, and the atoms and the other core electrons are held. The hole has no spin, and there is no spin–orbit coupling. Such an energy holds a constant of the PAW file, so only its shift is given, from a reference in the same supercell. Our own code aligns each cell with the perfect one by its far atoms' core levels, and takes out the potential of a charged defect's images, as Kumagai and Oba's point charges (Phys. Rev. B 89, 195205) in the crystal's calculated static permittivity. Bader charges are from critic2, with the smooth valence density summed in the whole density's basins, so they can differ from all-electron ones. The warm-ups start from neutral atoms' density, which in a charged cell draws a harmless warning from VASP's mixer (BRMIX).", "definitions": "A positive shift is to a higher binding energy. It's that between two peaks of one sample, with one Fermi level, in the limit of few defects. A defect that moves the Fermi level also moves all the peaks together, which isn't counted. A charged defect's own potential is counted, with no screening by free carriers or by a nearby defect of the other sign. The initial-state part is from the Kohn–Sham core level in the ground state, and the screening part is the rest, which is negative where the electrons screen the hole better than at the reference. The final state is the one that an SCF with a closed shell reached, and there are no satellites, widths or intensities. Few atoms lie beside a dilute defect, so a shift doesn't show that its peak could be seen. A small v is a vacancy.", "lab_check": "This method missed its lab check, whose mark was a mean miss of 25%. On 36 shifts of a host's atom with one or two known bonds changed, r²SCAN's mean miss was 0.63 eV, or 56% of the measured shifts' mean size (59% in HSE06 and 52% in PBEsol). Of the 34 that were measured at 0.3 eV or more, it gave 33 the right sign and 1 almost no shift, but it gave the smaller shift of Si–H in silicon the wrong sign. All are lines of O, C, Si, Ge or As, so no metal's line was checked, and none was measured at a lone defect in a bulk crystal. They are of the same bond at a surface, at an interface or in a film, where its strain, screening and charge differ. Our shift was too large in 13 of the 14 where our defect was charged (mostly O–H), and too small in 15 of the 22 where it was neutral. On 6 shifts between two forms of a guest, mostly in heavily doped or implanted samples, r²SCAN's mean miss was 2.55 eV (89%), with every sign right. Most of that miss is from two shifts in SiO₂ between forms of opposite charge, which it made about 2.5 times too large.", "known_error": "In our tests in r²SCAN, a cell about twice as large moved 35 shifts at 16 charged defects by a mean 0.02 eV (1.5% of their mean size) and at most 0.08, and 12 shifts at 6 neutral ones by a mean 0.04 eV (6%) and at most 0.15, at a deep defect in silicon. A cutoff of 600 eV with harder PAW files for the light elements moved 20 shifts by a mean 0.01 eV (0.7%). Like atoms' core levels in the perfect cells differ by up to 0.04 eV, and mostly by under 0.01, so a shift of under 0.1 eV means little. Searching 61 defects again, with three times the random moves, found a lower state at 7 of their 183 stable charges (4%).", "notes": ["In our tests on a few gas molecules, the frozen core of this PAW file for Al put two Al 2p shifts a mean 0.15 eV (12%) off all-electron ΔSCF's in PySCF."], "lines": [{"line": "Al 2p", "atom": "Al1", "which": "the defect's own Al", "neighbours_in_r²SCAN": "3 N at 1.74 to 2.01 Å and 1 O at 1.79 Å", "Bader_charge_in_r²SCAN_e": 2.42, "against": "the line of Al_B(0) in the same crystal", "shift_eV": {"r²SCAN": 2.08, "HSE06": 2.11, "PBEsol": 2.01}, "agreement_between_methods": "The three methods agree on the sign. They span 0.10 eV, or 5% of their mean size.", "parts_in_r²SCAN_eV": {"initial_state": 2.0, "screening": 0.08}, "alignment_and_images_included_in_r²SCAN_eV": 0.69, "reference_sites_in_r²SCAN": [{"neighbours": "4 N at 1.75 to 2.09 Å", "Bader_charge_e": 2.4}]}, {"line": "O 1s", "atom": "O2", "which": "the defect's own O", "neighbours_in_r²SCAN": "2 B at 1.45 Å and 1 Al at 1.79 Å", "Bader_charge_in_r²SCAN_e": -1.65, "against": "the line of O_N(+1) in the same crystal", "shift_eV": {"r²SCAN": -1.03, "HSE06": -1.08, "PBEsol": -1.03}, "agreement_between_methods": "The three methods agree on the sign. They span 0.05 eV, or 5% of their mean size.", "parts_in_r²SCAN_eV": {"initial_state": -1.2, "screening": 0.17}, "alignment_and_images_included_in_r²SCAN_eV": 0.08, "reference_sites_in_r²SCAN": [{"neighbours": "3 B at 1.49 Å", "Bader_charge_e": -1.62}]}, {"line": "N 1s", "atom": "N5", "which": "the N whose bonds the defect changes most, or one of several such, which is on or near a site of its own, 1.7 Å from the nearest part of the defect", "neighbours_in_r²SCAN": "2 B at 1.40 to 1.42 Å and 1 Al at 1.74 Å", "Bader_charge_in_r²SCAN_e": -2.25, "against": "the line of N in the perfect crystal", "shift_eV": {"r²SCAN": -0.28, "HSE06": -0.28, "PBEsol": -0.25}, "agreement_between_methods": "The three methods agree on the sign. They span 0.03 eV, or 11% of their mean size.", "parts_in_r²SCAN_eV": {"initial_state": -0.28, "screening": 0.0}, "alignment_and_images_included_in_r²SCAN_eV": 0.77, "reference_sites_in_r²SCAN": [{"neighbours": "3 B at 1.45 Å", "Bader_charge_e": -2.22}]}], "structure_in_r²SCAN": {"shape": "One Al lies 0.98 Å from a 3-fold site of B, with 3 N at 1.74 to 2.01 Å and 1 O at 1.79 Å. One O lies 0.35 Å from a 3-fold site of N, with 2 B at 1.45 Å and 1 Al at 1.79 Å. Those two atoms are 1.79 Å apart.", "largest_force_eV_per_Å": 0.02, "triplet_above_the_closed_shell_at_this_structure_and_k_point_eV": 4.82, "nearest_and_most_shifted_atoms": {"columns": "atom, x, y and z (Å from the defect's middle), Bader charge (e), and initial-state shift (eV; Al 2p, B 1s, N 1s and O 1s) from its own site in the perfect crystal, or for one of the defect's own atoms from its reference", "rows": ["Al1 -0.711 0.408 -0.353 +2.42 +2.00", "O2 0.711 -0.408 0.353 -1.65 -1.20", "B3 0.603 -1.842 0.540 +2.25 +2.17", "B4 1.900 0.402 0.535 +2.25 +2.17", "N5 -2.074 -0.412 0.353 -2.25 -0.28", "N6 -0.678 2.004 0.344 -2.25 -0.27", "N7 -0.669 0.369 -2.363 -2.30 +2.40", "N8 1.842 -2.513 0.637 -2.22 +1.10", "N9 3.100 -0.335 0.632 -2.22 +1.11", "N10 -0.681 -2.478 0.548 -2.22 +1.19", "N11 1.811 1.831 0.542 -2.22 +1.20", "B12 -1.948 2.619 0.536 +2.22 +0.45", "B13 -3.244 0.379 0.538 +2.22 +0.44", "B14 -0.672 1.858 -2.629 +2.21 +1.53", "B15 -1.960 -0.374 -2.626 +2.21 +1.53", "B16 -1.998 -1.800 0.545 +2.23 +0.60", "B17 0.613 -0.372 -2.632 +2.21 +1.58"]}, "references": {"Al_B(0)": "One Al lies 0.96 Å from a 3-fold site of B, with 4 N at 1.75 to 2.09 Å.", "O_N(+1)": "One O lies on a 3-fold site of N, with 3 B at 1.49 Å."}, "primitive_cell_Å": ["2.5040 0.0000 0.0000", "-1.2520 2.1685 0.0000", "0.0000 0.0000 6.6610"], "supercell_matrix": [[-2, 3, -1], [-2, 3, 1], [5, 3, -1]], "nearest_image_Å": 12.8}, "run_times": ["r²SCAN relaxation in VASP, with core levels and a triplet's single point, 3 runs (168 atoms): 354 to 542 s each on 16 vCPUs (AMD EPYC, Intel Xeon).", "r²SCAN relaxation of the perfect cell in VASP, with core levels (168 atoms): 107 s on 16 vCPUs (AMD EPYC).", "r²SCAN single point in VASP, and its Bader charges in critic2, 4 runs (168 atoms): 160 to 213 s each on 16 vCPUs (AMD EPYC, Intel Xeon).", "r²SCAN single points without a core hole and with each, in VASP, from a semilocal warm-up, 4 runs (168 atoms): 296 to 498 s each on 16 vCPUs (AMD EPYC).", "HSE06 single point without a core hole, in VASP, from a semilocal warm-up, 4 runs (168 atoms): 479 to 643 s each on 16 vCPUs (AMD EPYC, Intel Xeon).", "HSE06 single point with a core hole, in VASP, from a semilocal warm-up, 6 runs (168 atoms): 366 to 500 s each on 16 vCPUs (AMD EPYC, Intel Xeon).", "PBEsol single points without a core hole and with each, in VASP, from a semilocal warm-up, 4 runs (168 atoms): 113 to 323 s each on 16 vCPUs (AMD EPYC).", "PBEsol single point without a core hole, in VASP, from a semilocal warm-up (168 atoms): 57 s on 16 vCPUs (AMD EPYC)."]}